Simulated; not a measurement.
{"what": "The passage of one Ni atom through monolayer 1H-MoSe₂ with two neighbouring empty Se columns.", "series": ["Metals through monolayer 1H-MoSe₂ with two neighbouring empty Se columns (the metal changes)", "Ni through openings in monolayer 1H-MoSe₂ (the opening changes)"], "method": "Plane-wave PAW DFT in our DFT code, with a smooth cutoff about 480 eV, Gaussian smearing of 0.01 eV, a dipole correction and a search for lower electronic states at each minimum and top. Structures, and every value that names no other method, are from r²SCAN+rVV10 on Γ alone, at its own lattice constant. The values of HSE06+rVV10, rev-vdW-DF2, RPBE are single points at those structures, and not their own minima or saddles. HSE06's rVV10 has our DFT code's own fitted damping. RPBE has no dispersion. Each value under energies includes the change that r²SCAN+rVV10 gave on a Γ-centred 3×3 k-mesh. The periodic cell is neutral, with one guest, and the sheet free-standing, with no substrate, metal film or field. Energies are static, with no zero-point or thermal terms, and with collinear spin and no spin–orbit coupling.", "search": "The learned potential PET-MAD-S 1.6 proposed the structures: it dropped the atom on up to ten spots of each face (or of one, where they're alike) and put it at 16 random places in the sheet, all within 3.1 Å of the defect's middle, and relaxed 9 ways through, of which 1 had its minima relaxed in DFT. The minima and tops given here were then relaxed in r²SCAN+rVV10, with every atom free and the cell fixed, the tops by a climbing elastic band. The atom was also dropped into the widest channel in r²SCAN+rVV10 itself. The path is the lowest over all those hops, which may be joined through copies by symmetry. Hops that looked far lower than the highest weren't climbed. No path was tried on which the atom stays behind in place of one of the sheet's, so a lower route may exist. Bands were split at their relaxed dips, which then count as stops. The landings and the path were chosen on the coarser k-mesh. In choosing the deepest minimum, one more within 0.15 eV of the lowest was also compared on the finer one.", "lab_check": "The barriers are unchecked, as we found no measured one for a metal's passage through a known opening. Against related measurements, mostly on supported sheets or bulk crystals, r²SCAN+rVV10 missed two of our marks. Taking a top under the free atom's energy plus 0.3 eV as passable, it gave 4 of 5 reported outcomes (3 of them inferred with DFT's help), but not the only one that was blocked, Au at bilayer silica. For K on graphene it gave a binding 46% (0.46 eV) stronger, and a height just over 7% lower, than those on graphite, against marks of 25% and 7%. It met our marks on 6 bond lengths in graphene's holes (1.2% off on average; 4 are EXAFS fits of N-doped carbon powders) and on adatoms' sites and magnetism (5 of 6 right, but not Co's site).", "known_errors": "The search can miss a lower path or minimum. A second one, with other random starts and twice the effort, moved 5 of 58 random cases' barriers by over 0.1 eV: one down by 0.4 eV (53%), and four up by 8 to 14%. Another learned potential led DFT to a barrier over 0.1 eV lower in 2 of 27 (by 4 to 5%), and to such a deeper minimum in 1 of 28 (by 7% of its binding). Cells about twice as large moved 10 barriers by 0.05 eV on average (1.5% of their mean, but 45% of the smallest), and their binding energies by up to 7%, though the cases that depend most on the k-mesh weren't among them. In 4 cases VASP, on the same structures, differed by up to 0.02 eV in the barrier (at most 8%) and up to 0.13 eV in the binding energy (29% of that one).", "definitions": "A minimum counts if the guest has pulled none of the sheet's atoms from its place and lies within 3.9 Å of the defect's axis, or else only where no other was found. A landing is the lowest such one that an atom dropped from that side relaxed into, which can lie within the sheet, or at which the proposed paths stopped at over 2.2 Å from the middle on that side, if the way from there has the same top. A barrier is the path's top over that landing, so it leaves out the energy to get away again afterwards. The binding energy is the free atom's and the empty sheet's, less that of the deepest minimum that counts, which needn't lie on the path. A height is over the sheet's middle plane, as that lies about the atom. The solid metal is fcc Ni.", "empty_sheet": {"cell": "Mo27Se50", "unstrained_lattice_constant_A": 3.304, "faces_are_alike": true, "widest_straight_channel_radius_to_the_nuclei_A": 2.0, "cell_moment_muB": {"r²SCAN+rVV10": 0.0, "HSE06+rVV10": 0.0, "rev-vdW-DF2": 0.0, "RPBE": 0.0}, "highest_filled_and_lowest_empty_level_from_the_upper_vacuum_eV": {"r²SCAN+rVV10": [-5.41, -4.77], "HSE06+rVV10": [-5.7, -4.52]}, "about": "This is the lowest form that was found from starts near the plain cut. One whose atoms have hopped to other sites could be lower.", "largest_move_as_the_opening_relaxed_A": 1.86}, "free_atom_moment_muB": {"r²SCAN+rVV10": 2.0, "HSE06+rVV10": 2.0, "rev-vdW-DF2": 2.0, "RPBE": 2.0}, "outcome": "In r²SCAN+rVV10 the opening holds the atom 1.6 eV more tightly than the perfect sheet does, so getting away costs more than passing.", "energies": {"barrier_from_above_eV": {"r²SCAN+rVV10": 0.46, "HSE06+rVV10": 0.48, "rev-vdW-DF2": 0.33, "RPBE": 0.42}, "binding_energy_eV": {"r²SCAN+rVV10": 4.49, "HSE06+rVV10": 3.54, "rev-vdW-DF2": 4.64, "RPBE": 3.75}, "top_over_the_free_atom_eV": {"r²SCAN+rVV10": -4.03, "HSE06+rVV10": -3.06, "rev-vdW-DF2": -4.31, "RPBE": -3.33}, "deepest_minimum_over_the_solid_metal_eV": {"r²SCAN+rVV10": 0.35}, "top_over_the_solid_metal_eV": {"r²SCAN+rVV10": 0.81}, "deepest_minimum_over_an_adatom_on_the_perfect_sheet_eV": {"r²SCAN+rVV10": -1.65, "HSE06+rVV10": -1.56, "rev-vdW-DF2": -1.63, "RPBE": -1.49}, "top_over_an_adatom_on_the_perfect_sheet_eV": {"r²SCAN+rVV10": -1.19, "HSE06+rVV10": -1.08, "rev-vdW-DF2": -1.3, "RPBE": -1.07}}, "agreement": {"barrier_from_above": "The 4 functionals span 0.15 eV (33% of r²SCAN+rVV10's value), and agree on the sign.", "binding_energy": "The 4 functionals span 1.10 eV (24% of r²SCAN+rVV10's value), and agree on the sign.", "top_over_the_free_atom": "The 4 functionals span 1.25 eV (31% of r²SCAN+rVV10's value), and agree on the sign."}, "rates": {"about": "log₁₀ of the passages a second of an atom at the upper landing, by Arrhenius's law with an assumed, and not calculated, attempt frequency of 10¹³ per second. It leaves out getting away on the far side, and the atom's leaving by easier ways.", "at_100_C": {"r²SCAN+rVV10": 6.8, "HSE06+rVV10": 6.5, "rev-vdW-DF2": 8.5, "RPBE": 7.3, "spread_in_decades": 2.0}, "at_400_C": {"r²SCAN+rVV10": 9.6, "HSE06+rVV10": 9.4, "rev-vdW-DF2": 10.5, "RPBE": 9.9, "spread_in_decades": 1.1}}, "landing_from_above": {"height_A": 1.14, "nearest_neighbours_A": {"Mo": [2.34, 2.34, 2.87], "Se": [2.41, 2.47, 2.58]}, "guest_hirshfeld_moment_muB": 0.0, "guest_bader_charge_e": -0.04, "largest_move_of_a_sheet_atom_A": 0.14, "cell_moment_muB": {"r²SCAN+rVV10": 0.0, "HSE06+rVV10": 0.0, "rev-vdW-DF2": 0.0, "RPBE": 0.0}, "highest_filled_and_lowest_empty_level_from_the_upper_vacuum_eV": {"r²SCAN+rVV10": [-5.38, -4.81], "HSE06+rVV10": [-5.68, -4.57]}}, "top_of_the_path": {"height_A": 0.62, "nearest_neighbours_A": {"Mo": [2.23, 2.42, 2.6], "Se": [2.41]}, "guest_hirshfeld_moment_muB": 0.0, "guest_bader_charge_e": -0.07, "largest_move_of_a_sheet_atom_A": 0.27, "cell_moment_muB": {"r²SCAN+rVV10": 0.0, "HSE06+rVV10": 0.0, "rev-vdW-DF2": 0.0, "RPBE": 0.0}, "highest_filled_and_lowest_empty_level_from_the_upper_vacuum_eV": {"r²SCAN+rVV10": [-5.4, -4.94], "HSE06+rVV10": [-5.69, -4.66]}, "energy_of_bending_the_sheet_alone_eV": 0.25}, "path": {"about": "From above to below, in r²SCAN+rVV10, without the finer mesh. Energies count from the landing from above, and the images' include the smearing's entropy.", "steps": [{"minimum_eV": 0.0, "height_A": 1.14, "nearest_neighbours_A": {"Mo": [2.34, 2.34, 2.87], "Se": [2.41, 2.47, 2.58]}}, {"hop": "climbed", "top_eV": 0.45, "images_height_A": [1.14, 1.09, 0.62, 0.2, 0.0], "images_eV": [0.0, 0.32, 0.45, 0.3, 0.22], "images_cell_moment_muB": [0, 0, 0, 0, 0]}, {"minimum_eV": 0.22, "height_A": 0.0, "nearest_neighbours_A": {"Mo": [2.2, 2.39, 2.56], "Se": [2.48, 2.48]}}, {"hop": "a copy of another by symmetry", "top_eV": 0.45, "images_height_A": [-0.0, -0.2, -0.62, -1.09, -1.14], "images_eV": [0.22, 0.3, 0.45, 0.32, 0.0], "images_cell_moment_muB": [0, 0, 0, 0, 0]}, {"minimum_eV": 0.0, "height_A": -1.14, "nearest_neighbours_A": {"Mo": [2.34, 2.34, 2.87], "Se": [2.41, 2.47, 2.58]}}], "crosses_this_far_from_the_axis_A": 2.8}, "structures": {"about": "Cartesian positions in Å, from r²SCAN+rVV10, of the guest and of 24 of the sheet's atoms about its way.", "cell": [[14.866, 8.583, 0.0], [-14.866, 8.583, 0.0], [0.0, 0.0, 17.0]], "empty": ["Mo 4.09 -3.28 0.00", "Mo 2.14 -0.85 0.00", "Se 3.93 -1.35 1.68", "Se 3.93 -1.35 -1.68", "Mo 5.65 -0.39 0.00", "Mo -0.38 -0.86 0.00", "Mo -2.23 2.57 0.00", "Mo 0.11 2.32 0.00", "Se 0.83 0.56 1.72", "Se 0.83 0.56 -1.72", "Mo -0.78 5.26 0.00", "Se 0.81 4.11 1.64", "Se 0.81 4.11 -1.64", "Mo 4.16 2.47 0.00", "Se 5.73 1.48 1.66", "Se 5.73 1.48 -1.66", "Mo 2.55 5.16 0.00", "Se 4.18 4.30 1.67", "Se 4.18 4.30 -1.67", "Mo 0.88 -3.24 0.00", "Se 2.47 -4.24 1.67", "Se 2.47 -4.24 -1.67", "Se -2.21 -1.35 1.67", "Se -2.21 -1.35 -1.67"], "landing_from_above": ["Ni 3.26 0.75 1.14", "Mo 4.07 -3.32 -0.03", "Mo 2.15 -0.90 -0.08", "Se 3.97 -1.47 1.72", "Se 3.97 -1.40 -1.72", "Mo 5.64 -0.43 0.05", "Mo -0.36 -0.88 0.01", "Mo -2.20 2.55 0.00", "Mo 0.14 2.29 -0.02", "Se 0.88 0.59 1.76", "Se 0.81 0.50 -1.76", "Mo -0.76 5.25 -0.01", "Se 0.85 4.10 1.61", "Se 0.84 4.10 -1.64", "Mo 4.15 2.61 0.02", "Se 5.66 1.50 1.72", "Se 5.70 1.50 -1.60", "Mo 2.57 5.20 -0.02", "Se 4.20 4.40 1.69", "Se 4.19 4.39 -1.74", "Mo 0.85 -3.28 -0.01", "Se 2.45 -4.27 1.65", "Se 2.44 -4.26 -1.69", "Se -2.20 -1.35 1.68", "Se -2.20 -1.37 -1.65"], "top_of_the_path": ["Ni 2.45 1.45 0.64", "Mo 4.07 -3.28 0.01", "Mo 2.12 -0.87 -0.01", "Se 3.93 -1.36 1.69", "Se 3.94 -1.35 -1.67", "Mo 5.64 -0.39 0.03", "Mo -0.41 -0.95 -0.03", "Mo -2.26 2.57 -0.01", "Mo 0.06 2.24 0.00", "Se 0.60 0.46 1.82", "Se 0.73 0.49 -1.74", "Mo -0.75 5.23 0.01", "Se 0.89 4.04 1.61", "Se 0.87 4.06 -1.60", "Mo 4.23 2.65 0.05", "Se 5.76 1.52 1.68", "Se 5.71 1.51 -1.63", "Mo 2.60 5.21 0.01", "Se 4.24 4.42 1.75", "Se 4.21 4.39 -1.72", "Mo 0.84 -3.29 0.00", "Se 2.46 -4.24 1.68", "Se 2.46 -4.24 -1.67", "Se -2.25 -1.41 1.65", "Se -2.25 -1.41 -1.70"]}, "run_times": ["relaxation with r²SCAN+rVV10 in our DFT code (3 atoms): 7 s on 8 vCPUs (AMD EPYC).", "starting structures, relaxed by the learned potential PET-MAD-S 1.6 (77 atoms): 75 s on 4 vCPUs (AMD EPYC).", "r²SCAN+rVV10 relaxations in our DFT code, with searches for lower electronic states, 27 runs (77 to 78 atoms): 185 to 1,369 s each on 16 vCPUs (AMD EPYC, Intel Xeon).", "a search for resting places and paths, by the learned potential PET-MAD-S 1.6 (78 atoms): 966 s on 8 vCPUs (AMD EPYC).", "r²SCAN+rVV10 climbing elastic band in our DFT code, with a search for lower electronic states at its top, 3 runs (78 atoms): 771 to 888 s each on 16 vCPUs (AMD EPYC, Intel Xeon).", "single points in our DFT code, with searches for lower electronic states, by r²SCAN+rVV10, rev-vdW-DF2, RPBE, 5 runs (1 to 78 atoms): 107 to 1,945 s each on 16 vCPUs (AMD EPYC, AMD EPYC 9755, Intel Xeon).", "HSE06+rVV10 single point in our DFT code, started from r²SCAN+rVV10's, with searches for lower electronic states, 3 runs (1 to 78 atoms): 30 to 95 s each on one H200.", "HSE06+rVV10 single point in our DFT code, started from r²SCAN+rVV10's, with searches for lower electronic states (78 atoms): 132 s on one H100.", "single points in our DFT code, with searches for lower electronic states, by r²SCAN+rVV10 (77 atoms): 257 s on 16 vCPUs (AMD EPYC).", "r²SCAN+rVV10 relaxation of the solid metal in our DFT code (1 atoms): 8 s on 8 vCPUs (AMD EPYC)."]}